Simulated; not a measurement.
{"material": "amorphous SiO₂/largely crystalline HfO₂ with an oxide layer of 50% Ce and 50% Gd", "family": "dipole layers between amorphous silica and largely crystalline hafnia", "design": {"dopant": "Ce", "codopant": "Gd", "share": 50}, "added_cations_1e14_per_cm2": {"Ce": 3.63, "Gd": 3.63}, "method": "Learned potentials made this structure. NEP89 quenched the two films, and PET-MAD relaxed them, and then, with every mass set to 25 u, melted the middle of the stack at 5000 K, held it at 3200 K for 4.5 ps, cooled it to 1400 K in 9 ps and then to 100 K, and relaxed it. r²SCAN in VASP at 420 eV (PAW, Γ point, dipole correction) then relaxed it for up to 12 steps, towards 0.12 eV/Å. Atoms tagged 0 stayed where the potentials put them, and those tagged 2 moved as one body. A threshold shift is the vacuum step of a blank, which is the same stack with a layer of HfO₂, less this stack's. The learned potential is poor for open 4f shells, so it melted Y in place of Gd, and only the DFT relaxation tells the two apart. There Gd is trivalent, with its 4f electrons held in the core, so their levels are left out of the gap. Our DFT code has no PAW file of Eu, Gd or Yb with 4f in the core, so VASP calculated these cells. The undoped ones are our DFT code's.", "check_against_measurements": "This method missed its check: for six elements, differences between mean shifts were 0.32 V off, where 0.25 was allowed and predicting no change gives 0.44. That supports a large change's direction, and not its size. The other quantities are unchecked. No measured shift was compared for Ce. Measured with Gd alone, in other stacks: about −0.35 V from a cap of unknown dose, though +0.11 V without the gate's silicon overlayer (Caraveo-Frescas et al., Applied Physics Letters, 2012).", "limits": "There is no silicon channel, gate metal or fixed charge, and the layer was put at the interface by hand. The potentials have no explicit long-range electrostatics. PET-MAD's energies favour large dipoles more than r²SCAN's do, so it probably exaggerates differences between layers. The slab's free faces can set its gap. The melt's height is fixed by an assumed volume for each oxide, which the added thickness mostly repeats.", "note": "This is one small glass. Its step scatters from glass to glass by 0.6 to 1.2 V, depending on the layer, so only the mean of many is a prediction. A state's shares are of its weight inside VASP's PAW spheres, and another division would give other shares.", "zero_of_the_shifts": "The blank only adds HfO₂ to HfO₂, which should shift nothing, yet its vacuum step lies 0.26 ± 0.05 V from that of the stack with no layer, for an unknown cause. So the zero of these shifts is unsure by about that much, and those from the blank were mostly more negative than the measured ones.", "threshold_shift_of_all_cells_V": {"mean": -0.372, "standard_error": 0.061, "cells": 125, "mean_from_the_stack_with_no_layer": -0.116}, "r2SCAN": {"vacuum_step_hafnia_less_silica_eV": -0.985, "slab_gap_eV": 1.051, "highest_filled_state_shares": {"O": 0.94, "Si": 0.0, "Hf": 0.06, "Gd": 0.0, "Ce": 0.0}, "lowest_empty_state_shares": {"O": 0.02, "Si": 0.0, "Hf": 0.0, "Gd": 0.0, "Ce": 0.97}, "threshold_shift_V": -0.367, "largest_force_left_eV_per_angstrom": 0.335, "dopants": {"Ce": {"effective_coordination_number": 4.36, "oxygen_bond_angstrom": 2.165, "share_of_its_oxygens_on_Si": 0.5, "share_of_its_oxygens_on_Hf": 0.33}, "Gd": {"effective_coordination_number": 5.49, "oxygen_bond_angstrom": 2.297, "share_of_its_oxygens_on_Si": 0.65, "share_of_its_oxygens_on_Hf": 0.25}}, "Si_O_Si_bridges": 39, "oxygens_on_one_Si": 18, "O_O_bonds": 0}, "structure_from_the_learned_potentials": {"cell_angstrom": [10.5, 10.5, 29.0], "elements": "O O O O Si O O Si O Si O Si O O O O O Si Si O O Si Si Si O Si O O O Si O O O Si Si O O O Si O Si O O Si O Si O O Si O O O O O Si O O O O O O Si O Si Si O O O Si O O Si O O Hf O O O O O Hf O Hf Hf O O O Hf Hf O Hf Hf O O Hf Hf O O O O O O O O O Hf O O Hf Hf O O O O O O O Hf O O O Hf Hf Hf O Hf Hf O O O Hf O O O Hf O O O Hf O Hf O Hf O Gd Ce O O Gd Ce Ce O O O O Ce O O O O Gd O Gd O O O", "tags": "1110101011001110101010100111111101010000011100000000000110011100111100011122121222121121222221111111221212212122121121211121112222122112211121221111111111111111111111", "positions_angstrom": [[2.422, 5.396, 11.393], [7.842, 8.316, 9.556], [0.094, 6.103, 12.539], [5.884, 2.443, 5.325], [1.745, 5.997, 12.755], [0.564, 1.267, 5.24], [1.998, 4.914, 13.9], [8.22, 1.629, 8.125], [8.816, 5.964, 9.111], [2.886, 6.017, 9.985], [4.979, 0.571, 7.091], [3.121, 4.092, 7.508], [6.966, 9.703, 11.843], [0.57, 1.482, 9.577], [0.451, 9.328, 9.408], [8.508, 2.124, 5.086], [1.298, 10.44, 11.619], [9.2, 8.319, 5.702], [1.594, 8.418, 8.795], [8.0, 7.351, 5.096], [5.654, 0.779, 9.73], [5.835, 0.018, 8.344], [8.164, 9.02, 10.993], [1.862, 1.843, 8.602], [3.276, 1.653, 5.456], [4.33, 8.01, 8.783], [1.491, 3.185, 15.586], [3.203, 4.878, 8.91], [9.154, 10.372, 10.803], [0.24, 0.107, 10.395], [8.441, 2.268, 9.548], [1.642, 6.95, 9.487], [7.012, 6.582, 7.373], [9.565, 7.22, 13.178], [3.934, 6.487, 5.995], [3.092, 9.062, 9.108], [9.583, 1.3, 7.322], [5.411, 6.386, 5.301], [4.66, 1.943, 6.275], [0.157, 7.94, 5.053], [6.974, 6.236, 5.772], [3.535, 1.708, 16.758], [8.433, 6.696, 14.202], [2.01, 4.738, 15.515], [1.915, 0.639, 7.511], [9.534, 1.0, 5.719], [1.792, 3.168, 7.64], [2.84, 7.321, 5.136], [8.152, 7.243, 8.334], [7.395, 0.229, 7.937], [2.162, 9.77, 5.25], [4.149, 7.168, 7.437], [7.429, 4.682, 5.454], [3.195, 5.057, 6.22], [1.643, 8.293, 5.633], [7.251, 4.056, 11.191], [4.239, 6.962, 10.027], [9.048, 9.944, 5.451], [7.467, 2.858, 7.367], [8.949, 7.893, 11.843], [2.36, 7.406, 13.152], [0.751, 1.787, 15.384], [4.41, 3.12, 7.364], [1.981, 0.748, 5.865], [9.071, 2.378, 13.461], [3.079, 1.91, 9.632], [5.593, 8.939, 8.554], [9.323, 0.722, 18.947], [7.337, 3.072, 5.759], [9.196, 7.953, 7.305], [1.437, 8.235, 7.23], [3.496, 0.74, 15.48], [1.902, 0.61, 15.076], [7.281, 8.274, 20.264], [2.177, 0.481, 23.519], [0.425, 6.88, 23.943], [10.405, 1.562, 16.746], [2.181, 9.728, 21.935], [6.935, 5.62, 19.411], [5.678, 9.735, 21.931], [9.176, 0.482, 23.517], [5.678, 7.208, 22.132], [0.229, 2.186, 18.768], [5.677, 0.485, 23.515], [8.938, 6.605, 16.787], [1.33, 6.02, 19.208], [5.677, 1.958, 22.125], [8.938, 4.934, 19.822], [7.429, 8.322, 22.415], [7.428, 4.44, 23.888], [5.677, 5.734, 23.52], [0.429, 3.068, 22.417], [3.929, 4.439, 23.892], [0.397, 3.46, 20.342], [8.565, 8.276, 15.648], [2.37, 4.604, 19.853], [4.224, 10.336, 18.648], [4.294, 5.518, 19.673], [2.089, 3.223, 18.406], [6.255, 0.719, 16.222], [0.428, 4.438, 23.888], [9.178, 7.203, 22.122], [5.338, 2.86, 18.22], [7.431, 6.882, 23.942], [5.275, 7.62, 17.811], [7.428, 3.072, 22.414], [2.178, 7.2, 22.129], [7.761, 2.708, 16.522], [3.926, 8.32, 22.419], [9.0, 9.074, 19.414], [7.428, 9.69, 23.89], [0.426, 9.687, 23.886], [7.559, 3.32, 20.308], [2.178, 1.951, 22.127], [3.914, 3.018, 20.332], [3.895, 8.221, 20.303], [3.926, 6.88, 23.947], [5.577, 7.208, 19.745], [9.179, 1.954, 22.127], [3.835, 9.882, 12.9], [6.427, 4.981, 15.848], [2.29, 9.277, 19.534], [3.927, 3.071, 22.417], [5.523, 9.612, 17.251], [10.323, 1.534, 14.102], [3.535, 1.75, 18.735], [2.177, 5.731, 23.52], [5.677, 4.486, 21.933], [3.927, 1.631, 23.943], [3.929, 9.689, 23.892], [5.756, 4.007, 19.809], [7.426, 1.632, 23.94], [9.175, 9.731, 21.932], [1.937, 8.339, 17.871], [8.319, 0.793, 16.995], [9.178, 4.48, 21.931], [0.428, 1.629, 23.946], [0.424, 8.776, 20.177], [0.384, 7.046, 17.801], [0.902, 5.68, 16.266], [9.177, 5.734, 23.514], [8.597, 10.233, 15.403], [0.428, 8.317, 22.414], [2.18, 4.48, 21.936], [5.089, 6.588, 15.893], [5.601, 2.925, 16.027], [4.068, 9.74, 15.681], [4.444, 1.612, 14.509], [5.952, 10.497, 13.84], [3.833, 0.544, 11.12], [8.978, 4.375, 10.539], [10.258, 8.348, 14.156], [7.622, 1.63, 13.537], [9.694, 8.806, 17.492], [9.115, 3.825, 14.176], [8.753, 4.702, 16.02], [7.348, 9.793, 18.069], [9.39, 6.828, 19.304], [5.283, 1.473, 12.164], [9.392, 2.572, 11.898], [7.251, 1.599, 11.253], [9.536, 3.933, 18.215], [1.733, 9.387, 13.469], [3.549, 4.989, 15.993], [6.49, 8.402, 15.526], [1.769, 0.772, 19.202]]}, "structure_after_r2SCAN": {"cell_angstrom": [10.5, 10.5, 29.0], "elements": "O O O O Si O O Si O Si O Si O O O O O Si Si O O Si Si Si O Si O O O Si O O O Si Si O O O Si O Si O O Si O Si O O Si O O O O O Si O O O O O O Si O Si Si O O O Si O O Si O O Hf O O O O O Hf O Hf Hf O O O Hf Hf O Hf Hf O O Hf Hf O O O O O O O O O Hf O O Hf Hf O O O O O O O Hf O O O Hf Hf Hf O Hf Hf O O O Hf O O O Hf O O O Hf O Hf O Hf O Gd Ce O O Gd Ce Ce O O O O Ce O O O O Gd O Gd O O O", "tags": "1110101011001110101010100111111101010000011100000000000110011100111100011122121222121121222221111111221212212122121121211121112222122112211121221111111111111111111111", "positions_angstrom": [[2.414, 5.365, 11.429], [7.858, 8.295, 9.574], [0.063, 5.919, 12.672], [5.884, 2.443, 5.325], [1.739, 6.002, 12.792], [0.564, 1.267, 5.24], [2.22, 5.113, 14.048], [8.22, 1.629, 8.125], [8.791, 5.95, 9.128], [2.883, 6.0, 10.016], [4.979, 0.571, 7.091], [3.121, 4.092, 7.508], [7.014, 9.579, 11.888], [0.543, 1.508, 9.547], [0.467, 9.339, 9.402], [8.508, 2.124, 5.086], [1.314, 10.514, 11.58], [9.2, 8.319, 5.702], [1.601, 8.41, 8.798], [8.0, 7.351, 5.096], [5.65, 0.745, 9.76], [5.835, 0.018, 8.344], [8.226, 8.955, 11.02], [1.862, 1.843, 8.602], [3.276, 1.653, 5.456], [4.336, 7.997, 8.789], [1.663, 3.099, 15.503], [3.189, 4.869, 8.922], [9.173, 10.345, 10.82], [0.245, 0.131, 10.367], [8.455, 2.26, 9.555], [1.643, 6.941, 9.503], [7.012, 6.582, 7.373], [9.546, 7.118, 13.213], [3.934, 6.487, 5.995], [3.099, 9.048, 9.109], [9.583, 1.3, 7.322], [5.411, 6.386, 5.301], [4.66, 1.943, 6.275], [0.157, 7.94, 5.053], [6.974, 6.236, 5.772], [3.646, 1.526, 16.961], [8.313, 6.716, 14.166], [2.284, 4.62, 15.602], [1.915, 0.639, 7.511], [9.534, 1.0, 5.719], [1.792, 3.168, 7.64], [2.84, 7.321, 5.136], [8.152, 7.243, 8.334], [7.395, 0.229, 7.937], [2.162, 9.77, 5.25], [4.149, 7.168, 7.437], [7.429, 4.682, 5.454], [3.195, 5.057, 6.22], [1.643, 8.293, 5.633], [7.296, 3.982, 11.263], [4.244, 6.944, 10.036], [9.048, 9.944, 5.451], [7.467, 2.858, 7.367], [9.099, 7.848, 11.828], [2.174, 7.517, 12.944], [0.89, 1.7, 15.483], [4.41, 3.12, 7.364], [1.981, 0.748, 5.865], [9.209, 2.196, 13.56], [3.066, 1.88, 9.65], [5.596, 8.933, 8.557], [9.516, 0.526, 19.063], [7.337, 3.072, 5.759], [9.196, 7.953, 7.305], [1.437, 8.235, 7.23], [3.617, 0.561, 15.676], [2.017, 0.472, 15.292], [7.352, 8.038, 20.49], [2.242, 0.266, 23.739], [0.49, 6.664, 24.163], [10.527, 1.593, 16.854], [2.246, 9.512, 22.155], [6.999, 5.421, 19.666], [5.743, 9.52, 22.151], [9.241, 0.267, 23.737], [5.742, 6.993, 22.352], [0.37, 1.999, 18.95], [5.742, 0.27, 23.736], [9.392, 6.36, 16.673], [1.352, 5.79, 19.486], [5.742, 1.743, 22.346], [8.988, 4.749, 20.082], [7.493, 8.106, 22.635], [7.493, 4.224, 24.108], [5.742, 5.519, 23.74], [0.494, 2.852, 22.637], [3.994, 4.223, 24.112], [0.499, 3.204, 20.562], [8.738, 8.086, 15.766], [2.437, 4.392, 20.086], [4.343, 10.164, 18.852], [4.352, 5.314, 19.913], [2.205, 3.039, 18.606], [6.404, 0.547, 16.449], [0.492, 4.222, 24.108], [9.243, 6.988, 22.342], [5.409, 2.701, 18.437], [7.495, 6.666, 24.162], [5.39, 7.459, 18.067], [7.493, 2.856, 22.634], [2.242, 6.985, 22.349], [7.873, 2.491, 16.801], [3.991, 8.104, 22.639], [9.067, 8.78, 19.594], [7.493, 9.474, 24.11], [0.491, 9.472, 24.106], [7.619, 3.136, 20.538], [2.242, 1.735, 22.348], [3.99, 2.802, 20.556], [3.961, 8.038, 20.533], [3.99, 6.665, 24.167], [5.629, 7.012, 19.992], [9.244, 1.738, 22.348], [3.771, 9.937, 13.014], [6.682, 4.776, 16.246], [2.35, 9.108, 19.802], [3.992, 2.856, 22.637], [5.664, 9.445, 17.474], [10.514, 1.35, 14.16], [3.643, 1.552, 18.936], [2.242, 5.516, 23.741], [5.742, 4.271, 22.153], [3.992, 1.415, 24.163], [3.994, 9.473, 24.112], [5.816, 3.818, 20.053], [7.491, 1.417, 24.161], [9.24, 9.516, 22.152], [2.025, 8.171, 18.143], [8.446, 0.578, 17.217], [9.243, 4.265, 22.151], [0.492, 1.413, 24.166], [0.488, 8.55, 20.397], [0.548, 6.83, 18.003], [1.372, 5.529, 16.576], [9.242, 5.518, 23.734], [8.815, 10.048, 15.641], [0.493, 8.101, 22.634], [2.245, 4.264, 22.156], [5.362, 6.402, 16.13], [5.699, 2.751, 16.271], [4.245, 9.586, 15.871], [4.572, 1.468, 14.724], [6.005, 10.366, 13.896], [3.844, 0.562, 11.19], [9.009, 4.332, 10.558], [10.28, 8.196, 14.224], [7.786, 1.397, 13.623], [9.746, 8.535, 17.695], [9.207, 3.555, 14.435], [8.956, 4.358, 16.344], [7.451, 9.647, 18.343], [9.415, 6.605, 19.423], [5.356, 1.374, 12.28], [9.468, 2.525, 12.002], [7.322, 1.545, 11.323], [9.627, 3.77, 18.482], [1.586, 9.475, 13.478], [3.872, 4.652, 16.011], [6.675, 8.225, 15.852], [1.883, 0.59, 19.418]]}, "run_times": ["melt and quench of 2 cells with the learned potential PET-MAD, 64 runs (166 atoms): 2,301 to 6,951 s each on 4 vCPUs (AMD EPYC, Intel Xeon).", "r²SCAN relaxation in VASP, 128 runs (166 atoms): 1,410 to 22,341 s each on 16 vCPUs (AMD EPYC, Intel Xeon).", "HSE06 single point in VASP, 4 runs (166 atoms): 1,555 to 2,785 s each on 16 vCPUs (AMD EPYC, Intel Xeon)."]}